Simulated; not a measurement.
{"formula": "LaYRuPd", "space_group": "F-43m", "property": "orbital make-up of the electronic states", "method": {"name": "r²SCAN, with Löwdin's projections of the states", "program": "our DFT code", "known_error": "In our tests on 61 crystals, our DFT code and VASP agreed within 0.05 eV on a centre and 1 point on a share nine times in ten, but another choice of orbitals often changes a share by 10 to 60% of itself, and typically moves a centre by 0.1 eV, or by 0.3 for an early metal's d and 0.7 for a metal's p."}, "notes": ["Our DFT code projects the states on free atoms' orbitals, made orthogonal by Löwdin's method, and our own script averages over energy, so counts and shares are approximate.", "A shell's centre is the mean energy of the middle 80% of its filled states, over all its element's atoms, and its marks are the means around their 10% and 90% points. Its count includes its share of the bonds, so a formally empty shell has one too.", "Energies are from the Fermi level, and states are counted down to −12 eV, or −17 for La 5d and Y 4d. A shell may have gaps between its marks, so its centre is a mean and needn't be a level. Weight in a distant band can pull a mark far out, and the centre too.", "Densities of states are of both spins, and are converged to about 5%, except beside narrow peaks and in dips. Those at the Fermi level are averaged over about 0.1 eV, so beside a steep edge they take in its tail.", "The rest of the states lies in shells that aren't named, such as most elements' outer s, or in no orbital, as between the atoms. Most metals' empty p shells aren't projected on, so their neighbours' counts and shares take in part of that weight.", "The d shells of La and Y are wide enough to take in part of the neighbours' states, so their weight in the filled states and at the Fermi level can be too high.", "The f shell of La is empty in the free atom, so its count is mixed in from other states, and its weight in the filled states and at the Fermi level depends much on the projection."], "values": {"filled_shells": {"La 5d": {"electrons_per_atom": 2.2, "centre_eV": -2.25, "lower_mark_eV": -3.7, "upper_mark_eV": -0.6}, "La 4f": {"electrons_per_atom": 0.2, "centre_eV": -1.63, "lower_mark_eV": -3.4, "upper_mark_eV": -0.4}, "Y 4d": {"electrons_per_atom": 1.9, "centre_eV": -1.98, "lower_mark_eV": -4.6, "upper_mark_eV": -0.4}, "Ru 4d": {"electrons_per_atom": 7.5, "centre_eV": -1.4, "lower_mark_eV": -2.6, "upper_mark_eV": -0.7}, "Pd 4d": {"electrons_per_atom": 9.2, "centre_eV": -3.21, "lower_mark_eV": -3.7, "upper_mark_eV": -2.0}}, "states_at_the_fermi_level_per_eV_per_atom": 0.57, "mean_states_per_eV_per_atom_in_ranges_from_the_fermi_level": {"−1.5 to 0 eV": 1.39, "−0.3 to 0 eV": 0.77, "0 to 0.3 eV": 0.27, "0 to 1.5 eV": 0.57}, "shares_at_the_fermi_level_percent": {"Ru 4d": 29, "Y 4d": 18, "La 5d": 18, "Pd 4d": 13, "La 4f": 2, "the rest": 19}, "states_at_the_fermi_level_per_eV_per_atom_of_its_element": {"La 5d": 0.41, "La 4f": 0.042, "Y 4d": 0.42, "Ru 4d": 0.66, "Pd 4d": 0.31}}, "structure": {"cell": {"a": 7.052}, "sites": [["La", "4a", 0, 0, 0], ["Y", "4b", 0.5, 0.5, 0.5], ["Ru", "4c", 0.25, 0.25, 0.25], ["Pd", "4d", 0.75, 0.75, 0.75]], "relaxed_in": "r²SCAN", "starting_structure": "a calculated one from the Alexandria database"}, "ground_state": {"method": "r²SCAN", "program": "our DFT code", "energy_above_hull_meV_per_atom": 115, "magnetic_order": "none"}, "notes_on_the_results": {"notes": ["Within 1.5 eV of the Fermi level the density of states, per eV and atom and averaged over about 0.1 eV, is highest (3.63) at −1.35 eV. It stays above half of that from −1.58 to −1.12 eV, which reaches beyond those 1.5 eV. Within 1.5 eV of the Fermi level it is lowest (0.20) at +0.20 eV."]}, "run_times": {"this_property": ["Our DFT code, r²SCAN single point with density of states (4 atoms, 9×9×9 k-mesh, 16×16×16 k-mesh for the density of states): 30 s on 4 vCPUs (Intel Xeon)."]}}